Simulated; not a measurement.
{"subject": "Diffusion of Ni in place of Si, with one Si vacancy, along the Σ11 (113)[1-10] symmetric tilt boundary of CoSi2 (fluorite)", "series": ["Vacancies, alone or with a guest, diffusing along the Σ11 (113)[1-10] symmetric tilt boundary of CoSi2 (fluorite), in which the moving element changes", "Diffusion of Ni in place of Si, with one Si vacancy, along grain boundaries of CoSi2 (fluorite), in which the boundary changes"], "method": "Plane-wave PAW r²SCAN, at a cutoff of 510 eV, with no spin–orbit coupling, zero-point energy, tunnelling or entropy. The periodic cell has 180 sites and one defect, 8.4 Å from its images. Its size is fixed, as are the atoms at its second boundary, 12.1 Å away. The perfect crystal's cell has 96 sites, and meshes that are about as dense. The perfect crystal's lowest form was also relaxed in r²SCAN in a cell of 324 sites. That changes its lowest energy by -0.13 eV in r²SCAN, and the segregation energies count from there. PBEsol and RPBE take r²SCAN's change. The perfect crystal's barriers are still the smaller cell's. A learned potential proposed the defect's forms and the hops between them, some of several atoms at once, within about 4.5 Å of the boundary. An optimiser of ours then relaxed on r²SCAN's forces the forms that might be lowest, and the forms and saddles of the lowest routes, aiming at 0.03 eV/Å, on 4 k-points and with a Gaussian smearing of 0.25 eV. It passed by those of the host's hops that the potential, corrected by the case's DFT results, put about 0.3 eV or more under their route's top. For some lesser hop it found only a path that stays under the route's top, and no saddle. Hops in which atoms pass from site to site in a ring round the cell, or that take an antisite about half its width from the rest of the defect, were left out. Each relaxed hop was traced from end to end, in steps that move no atom by more than about 1 Å, so a short one may have no points but its ends and its top. No frequencies were calculated. Each energy is a single point on 25 k-points, with a search for lower electronic states, extrapolated from a smearing of 0.15 eV. There the program solves a few k-points and interpolates to the rest, and the search's trials take a coarser mesh. The other methods are such single points on r²SCAN's deciding structures, on 25 k-points, scaled to their own volume of CoSi2: PBEsol (390 eV, lengths × 0.9993) and RPBE (390 eV, lengths × 1.0144). Lengths, charges and moments are r²SCAN's. A route is a chain of hops that carries Ni on without end, at least partly along the named direction, and its migration barrier is its highest point over that defect's lowest form. A guest and its vacancy or extra atom travel together, within about half the cell's width, so routes on which they part are left out. Of the host's atoms only Si was sent from site to site, so forms and routes with antisites weren't sought, though any that turned up count. They could raise or lower the barrier. Each migration barrier counts from the lowest state in its own cell, so where the boundary binds the mover it can have a higher one than the crystal and still carry more.", "known_errors": "In random cases without a gap, a second search, twice as hard and on another potential, changed the easiest direction's value by 0.03 eV on average (2% of the mean value), and by over 0.1 eV in 4 of 32, and the other direction's by 0.02 eV on average (1% of the mean value), and by over 0.1 eV in 3 of 32. In tests, mostly of metals' grain boundaries, a new search in a cell of about twice the area changed the easiest direction's value by 0.15 eV on average (8% of the mean value), and by over 0.1 eV in 7 of 12, and the other direction's by 0.13 eV on average (6% of the mean value), and by over 0.1 eV in 3 of 11. One ordered boundary or interface at 0 K isn't a real one, which is more disordered and has many routes. ", "lab_check": "Too few measurements could be compared to pass or fail our migration barriers in conducting compounds. The mean error of r²SCAN was 1.56 eV for 3 loosely measured activation energies of guests in films of TiN (205% of their size, with all of ours too high). Such measurements disagree widely, and a film may have open gaps between its grains.", "clean_boundary": {"method": "r²SCAN", "crystal": "fluorite", "sigma": 11, "disorientation_deg": 50.48, "energy_J_m2": 1.024, "excess_volume_A": 0.06, "roomiest_hole_radius_A": 2.29, "roomiest_hole_radius_in_the_bulk_A": 2.3, "repeat_in_coincidence_cells": 2, "found_by": "A search of 2,272 trials on interatomic potentials, ranked by the learned PET-MAD, varied the grains' slide, the boundary's number of atoms and its repeat, at the crystal's composition. r²SCAN relaxed the lowest candidates, and this is the lowest of those that ended soundly, or the simplest that ties with it."}, "doubts": ["At the boundary a lone Si vacancy's lowest form has antisites in r²SCAN. Those weren't sought systematically beside the guest, so the pair may be only metastable, and its values don't compare with that vacancy's."], "in_the_perfect_crystal": [{"defect": "Ni in place of Si, with one Si vacancy", "searched": {"PET-MAD": {"starts": 109, "forms": 14, "paths": 72}, "r²SCAN": {"forms": 4, "paths": 2}}, "forms": [{"form": "A", "Ni": {"neighbours_A": {"Si": [2.37, 2.37, 2.41, 2.41, 2.41, 2.41], "Co": [2.55, 2.56, 2.56, 2.56, 2.56, 2.59]}, "next_atom_beyond_those_A": 4.34, "Voronoi_volume_A3": 11.4, "from_the_nearest_Si_site_A": 2.3, "Bader_charge_e": -0.16, "moment_muB": 0.0}, "emptiest_Si_site_before_it_was_emptied": {"neighbours_A": {"Co": [2.3, 2.3, 2.3, 2.3], "Si": [2.66, 2.66, 2.66, 2.66, 2.66, 2.66]}, "next_atom_beyond_those_A": 3.76, "Voronoi_volume_A3": 13.5}, "nearest_atom_to_that_site_now_A": 2.13, "Ni_to_that_A": 2.3, "over_the_lowest_form_eV": {"r²SCAN": 0.0}}, {"form": "B", "Ni": {"neighbours_A": {"Si": [2.4, 2.4, 2.4, 2.4, 2.4, 2.4], "Co": [2.56, 2.56, 2.56, 2.56, 2.56, 2.56]}, "next_atom_beyond_those_A": 4.34, "Voronoi_volume_A3": 11.3, "from_the_nearest_Si_site_A": 2.3, "Bader_charge_e": -0.14, "moment_muB": 0.0}, "emptiest_Si_site_before_it_was_emptied": {"neighbours_A": {"Co": [2.3, 2.3, 2.3, 2.3], "Si": [2.66, 2.66, 2.66, 2.66, 2.66, 2.66]}, "next_atom_beyond_those_A": 3.76, "Voronoi_volume_A3": 13.5}, "nearest_atom_to_that_site_now_A": 2.09, "Ni_to_that_A": 2.3, "over_the_lowest_form_eV": {"r²SCAN": 0.1}}, {"form": "C", "Ni": {"neighbours_A": {"Si": [2.37, 2.37, 2.39, 2.39, 2.39, 2.39], "Co": [2.53, 2.53, 2.55, 2.55, 2.55, 2.55]}, "next_atom_beyond_those_A": 4.33, "Voronoi_volume_A3": 10.9, "from_the_nearest_Si_site_A": 2.26, "Bader_charge_e": -0.23, "moment_muB": -0.0}, "emptiest_Si_site_before_it_was_emptied": {"neighbours_A": {"Co": [2.3, 2.3, 2.3, 2.3], "Si": [2.66, 2.66, 2.66, 2.66, 2.66, 2.66]}, "next_atom_beyond_those_A": 3.76, "Voronoi_volume_A3": 13.5}, "nearest_atom_to_that_site_now_A": 2.07, "Ni_to_that_A": 2.35, "over_the_lowest_form_eV": {"r²SCAN": 0.14}}, {"form": "D", "Ni": {"neighbours_A": {"Co": [2.28, 2.28, 2.29, 2.29], "Si": [2.64, 2.64, 2.64, 2.65, 2.66]}, "next_atom_beyond_those_A": 3.71, "Voronoi_volume_A3": 14.0, "from_the_nearest_Si_site_A": 0.01, "Bader_charge_e": -0.03, "moment_muB": -0.0}, "emptiest_Si_site_before_it_was_emptied": {"neighbours_A": {"Co": [2.3, 2.3, 2.3, 2.3], "Si": [2.66, 2.66, 2.66, 2.66, 2.66, 2.66]}, "next_atom_beyond_those_A": 3.76, "Voronoi_volume_A3": 13.5}, "nearest_atom_to_that_site_now_A": 2.14, "Ni_to_that_A": 2.66, "over_the_lowest_form_eV": {"r²SCAN": 0.42}}], "main_hops": [{"hop": 1, "between_forms": ["D", "C"], "atoms_that_move_A": [["Ni", 2.35]], "Ni_at_the_top": {"neighbours_A": {"Co": [2.18, 2.18, 2.43], "Si": [2.42, 2.42]}, "next_atom_beyond_those_A": 2.86, "Voronoi_volume_A3": 15.1, "Bader_charge_e": -0.02, "moment_muB": 0.0}, "top_over_its_two_ends_eV": {"r²SCAN": [1.23, 1.51]}, "top_over_the_lowest_form_eV": {"r²SCAN": 1.65}}], "lowest_route_in_any_direction": {"hops_in_a_repeat": 6, "repeat_A": 3.76, "highest_hop": 1, "migration_barrier_eV": {"r²SCAN": 1.65, "PBEsol": 1.59, "RPBE": 1.45}}}], "at_the_boundary": [{"defect": "Ni in place of Si, with one Si vacancy", "searched": {"PET-MAD": {"starts": 292, "forms": 349, "paths": 704}, "r²SCAN": {"forms": 40, "paths": 24, "further_tops_looked_at": 19}}, "forms": [{"form": "A", "Ni": {"height_A": 0.13, "neighbours_A": {"Si": [2.34, 2.35, 2.6, 2.72, 2.85, 2.9], "Co": [2.52, 2.65, 2.71, 2.72, 2.8, 2.8]}, "next_atom_beyond_those_A": 3.44, "Voronoi_volume_A3": 13.9, "from_the_nearest_Si_site_A": 1.01, "moment_muB": -0.0}, "emptiest_Si_site_before_it_was_emptied": {"height_A": 1.13, "neighbours_A": {"Co": [2.19, 2.2, 2.4], "Si": [2.27, 2.49, 2.51, 2.54, 2.72, 2.73]}, "next_atom_beyond_those_A": 3.45, "Voronoi_volume_A3": 12.7}, "nearest_atom_to_that_site_now_A": 1.27, "Ni_to_that_A": 1.27, "over_the_lowest_form_eV": {"r²SCAN": 0.0}}, {"form": "B", "Ni": {"height_A": 1.09, "neighbours_A": {"Si": [2.13, 2.37, 2.45, 2.45, 2.62, 2.67], "Co": [2.37, 2.37, 2.64]}, "next_atom_beyond_those_A": 3.49, "Voronoi_volume_A3": 12.6, "from_the_nearest_Si_site_A": 0.07, "moment_muB": -0.0}, "emptiest_Si_site_before_it_was_emptied": {"height_A": 1.13, "neighbours_A": {"Co": [2.2, 2.22, 2.46, 2.47], "Si": [2.27, 2.46, 2.52, 2.63, 2.68, 2.71]}, "next_atom_beyond_those_A": 3.42, "Voronoi_volume_A3": 12.1}, "nearest_atom_to_that_site_now_A": 1.86, "Ni_to_that_A": 3.71, "over_the_lowest_form_eV": {"r²SCAN": 0.42}}, {"form": "C", "Ni": {"height_A": 1.21, "neighbours_A": {"Si": [2.39, 2.41, 2.47, 2.49, 2.5], "Co": [2.48, 2.5, 2.52, 2.62]}, "next_atom_beyond_those_A": 3.11, "Voronoi_volume_A3": 13.5, "from_the_nearest_Si_site_A": 0.18, "moment_muB": 0.0}, "emptiest_Si_site_before_it_was_emptied": {"height_A": 1.13, "neighbours_A": {"Co": [2.2, 2.22, 2.46, 2.47], "Si": [2.27, 2.46, 2.52, 2.63, 2.68, 2.71]}, "next_atom_beyond_those_A": 3.42, "Voronoi_volume_A3": 12.1}, "nearest_atom_to_that_site_now_A": 2.12, "Ni_to_that_A": 3.5, "over_the_lowest_form_eV": {"r²SCAN": 0.97}}, {"form": "D", "Ni": {"height_A": 0.05, "neighbours_A": {"Si": [2.1, 2.17, 2.21, 2.23, 2.28], "Co": [2.36, 2.41, 2.6, 2.63]}, "next_atom_beyond_those_A": 3.72, "Voronoi_volume_A3": 10.1, "from_the_nearest_Si_site_A": 1.95, "moment_muB": -0.0}, "emptiest_Si_site_before_it_was_emptied": {"height_A": 1.13, "neighbours_A": {"Co": [2.2, 2.22, 2.46, 2.47], "Si": [2.27, 2.46, 2.52, 2.63, 2.68, 2.71]}, "next_atom_beyond_those_A": 3.42, "Voronoi_volume_A3": 12.1}, "nearest_atom_to_that_site_now_A": 1.95, "Ni_to_that_A": 2.35, "host_atoms_well_off_their_sites": 1, "over_the_lowest_form_eV": {"r²SCAN": 1.12}}, {"form": "E", "Ni": {"height_A": 1.15, "neighbours_A": {"Si": [2.29, 2.34, 2.36, 2.37, 2.46, 2.47], "Co": [2.57, 2.65, 2.68, 2.88, 2.89]}, "next_atom_beyond_those_A": 3.18, "Voronoi_volume_A3": 12.9, "from_the_nearest_Si_site_A": 2.16, "moment_muB": 0.0}, "emptiest_Si_site_before_it_was_emptied": {"height_A": 2.29, "neighbours_A": {"Co": [2.28, 2.3, 2.32, 2.58], "Si": [2.57, 2.63, 2.63, 2.71, 2.71, 2.71]}, "next_atom_beyond_those_A": 3.45, "Voronoi_volume_A3": 13.8}, "nearest_atom_to_that_site_now_A": 2.24, "Ni_to_that_A": 2.26, "over_the_lowest_form_eV": {"r²SCAN": 1.62}}], "main_hops": [{"hop": 1, "between_forms": ["one that isn't listed", "one that isn't listed"], "atoms_that_move_A": [["Si", 2.42], ["Si", 1.2]], "Si_at_the_top": {"height_A": 1.87, "neighbours_A": {"Ni": [2.17], "Co": [2.25, 2.41, 2.41], "Si": [2.48, 2.63, 2.69]}, "next_atom_beyond_those_A": 2.81, "Voronoi_volume_A3": 13.6, "moment_muB": 0.0}, "top_over_the_lowest_form_eV": {"r²SCAN": 2.05}}, {"hop": 2, "between_forms": ["B", "one that isn't listed"], "atoms_that_move_A": [["Si", 2.29], ["Si", 1.83]], "Si_at_the_top": {"height_A": 1.59, "neighbours_A": {"Co": [2.17, 2.25]}, "next_atom_beyond_those_A": 2.59, "Voronoi_volume_A3": 15.1, "moment_muB": 0.0}, "top_over_the_lowest_form_eV": {"r²SCAN": 2.05}}, {"hop": 3, "between_forms": ["one that isn't listed", "one that isn't listed"], "atoms_that_move_A": [["Si", 2.32], ["Si", 1.88]], "Si_at_the_top": {"height_A": 1.51, "neighbours_A": {"Co": [2.16, 2.23]}, "next_atom_beyond_those_A": 2.55, "Voronoi_volume_A3": 15.3, "moment_muB": 0.0}, "top_over_the_lowest_form_eV": {"r²SCAN": 2.11}}, {"hop": 4, "between_forms": ["D", "B"], "atoms_that_move_A": [["Ni", 2.0], ["Si", 1.17]], "Ni_at_the_top": {"height_A": 0.4, "neighbours_A": {"Si": [2.06, 2.13, 2.21, 2.52], "Co": [2.3, 2.48, 2.56]}, "next_atom_beyond_those_A": 2.81, "Voronoi_volume_A3": 12.7, "moment_muB": -0.0}, "top_over_its_two_ends_eV": {"r²SCAN": [1.0, 1.7]}, "top_over_the_lowest_form_eV": {"r²SCAN": 2.12}}, {"hop": 5, "between_forms": ["one that isn't listed", "one that isn't listed"], "atoms_that_move_A": [["Si", 2.75]], "Si_at_the_top": {"height_A": 0.57, "neighbours_A": {"Co": [2.13], "Ni": [2.19], "Si": [2.36]}, "next_atom_beyond_those_A": 2.67, "Voronoi_volume_A3": 15.2, "moment_muB": 0.0}, "top_over_the_lowest_form_eV": {"r²SCAN": 2.42}}, {"hop": 6, "between_forms": ["C", "E"], "atoms_that_move_A": [["Si", 2.48], ["Ni", 2.09]], "Ni_at_the_top": {"height_A": 1.26, "neighbours_A": {"Si": [2.29, 2.3, 2.39, 2.39, 2.4, 2.49], "Co": [2.53, 2.66, 2.71]}, "next_atom_beyond_those_A": 2.97, "Voronoi_volume_A3": 12.8, "moment_muB": 0.0}, "top_over_its_two_ends_eV": {"r²SCAN": [1.52, 0.87]}, "top_over_the_lowest_form_eV": {"r²SCAN": 2.5}}], "lowest_route_along_[1-10]": {"hops_in_a_repeat": 17, "repeat_A": {"[1-10]": 7.52, "[33-2]": 0.0}, "highest_hop": 4, "migration_barrier_eV": {"r²SCAN": 2.12, "PBEsol": 2.14, "RPBE": 1.97}}, "lowest_route_along_[33-2]": {"hops_in_a_repeat": 28, "repeat_A": {"[1-10]": 1.88, "[33-2]": 6.23}, "highest_hop": 6, "migration_barrier_eV": {"r²SCAN": 2.5, "PBEsol": 2.29, "RPBE": 2.12}}}], "result": {"in the perfect crystal": {"migration_barrier_eV": {"r²SCAN": 1.65, "PBEsol": 1.59, "RPBE": 1.45}}, "along [1-10]": {"migration_barrier_eV": {"r²SCAN": 2.12, "PBEsol": 2.14, "RPBE": 1.97}}, "along [33-2]": {"migration_barrier_eV": {"r²SCAN": 2.5, "PBEsol": 2.29, "RPBE": 2.12}}, "segregation_energy_eV_negative_if_bound": {"r²SCAN": -2.57, "PBEsol": -2.6, "RPBE": -2.23}, "easiest_top_over_the_lowest_state_in_the_perfect_crystal_eV": {"r²SCAN": -0.45, "PBEsol": -0.47, "RPBE": -0.26}, "easiest_direction_less_the_perfect_crystal_eV": {"r²SCAN": 0.47, "PBEsol": 0.55, "RPBE": 0.53}, "agreement": "The methods agree on the sign. In r²SCAN, PBEsol and RPBE the migration barrier is higher along the boundary. They span 0.08 eV, or 15% of the largest.", "with_the_segregation_energy_counted": {"about": "That difference plus the segregation energy is the change in the activation energy of the flux that this defect carries, while it's dilute and in equilibrium with the perfect crystal. A strongly bound one soon fills its sites, and then gains less. Another defect may carry more.", "easiest_direction_less_the_perfect_crystal_eV": {"r²SCAN": -2.11, "PBEsol": -2.05, "RPBE": -1.7}, "agreement": "The methods agree on the sign. In r²SCAN, PBEsol and RPBE that flux has a lower activation energy along the boundary. They span 0.41 eV, or 19% of the largest."}, "log10_rates": {"about": "The common logarithm of (kT/h) exp(−E/kT), per second, with that migration barrier as E. The prefactor is assumed, and entropies and correlation are left out, so it may be off by a few powers of ten. It's for a defect that is already there.", "at_100_C": {"easiest direction": {"r²SCAN": -15.7, "PBEsol": -16.0, "RPBE": -13.7, "spread": 2.3}, "perfect crystal": {"r²SCAN": -9.4, "PBEsol": -8.6, "RPBE": -6.7, "spread": 2.7}}, "at_400_C": {"easiest direction": {"r²SCAN": -2.7, "PBEsol": -2.9, "RPBE": -1.6, "spread": 1.3}, "perfect crystal": {"r²SCAN": 0.8, "PBEsol": 1.2, "RPBE": 2.3, "spread": 1.5}}}}, "structures": {"of": "Ni in place of Si, with one Si vacancy, at the boundary, relaxed in r²SCAN", "cell_A": [[9.3966, 6.233, 0.0], [-5.638, 6.233, 0.0], [0.0, 0.0, 24.167]], "boundary_at_z_A": 12.08, "symbols": "Co Co Co Co Co Co Si Si Si Si Si Si Si Si Si Si Si Si Si Si Si Si Si Si Si Si Co Co Co Co Co Co Co Co Co Co Co Co Co Co Co Co Co Co Co Co Co Co Co Co Co Co Co Co Co Co Co Co Co Co Co Co Co Co Co Co Co Co Co Co Co Co Co Co Co Co Co Co Co Co Si Si Si Si Si Si Si Si Si Si Si Si Si Si Si Si Si Si Si Si Si Si Si Si Si Si Si Si Si Si Si Si Si Si Si Si Si Si Si Si Si Si Si Si Si Si Si Si Si Si Si Si Si Si Si Si Si Si Si Si Si Si Si Si Si Si Si Si Si Si Si Si Si Si Si Si Si Si Si Si Si Si Si Si Si Si Si Si Si Si Si Si Si Si Si Si Si Si Ni", "lowest_form_A": [[7.51, 2.23, 22.85], [1.81, 0.6, 24.09], [5.7, 0.65, 24.14], [9.39, 8.46, 22.85], [3.69, 6.83, 24.09], [7.58, 6.89, 24.14], [5.77, 3.02, 0.04], [1.75, 3.0, 0.04], [3.74, 4.72, 1.1], [7.53, 4.78, 1.14], [3.75, 0.21, 1.38], [7.53, 0.15, 1.49], [1.9, 6.19, 22.57], [3.75, 0.09, 22.69], [7.52, 4.69, 23.04], [3.75, 4.53, 23.04], [7.65, 9.26, 0.04], [3.63, 9.23, 0.04], [5.62, 10.95, 1.1], [9.41, 11.02, 1.14], [5.63, 6.44, 1.38], [9.41, 6.39, 1.49], [3.78, 12.42, 22.57], [5.63, 6.33, 22.69], [9.4, 10.92, 23.04], [5.63, 10.76, 23.04], [5.65, 4.11, 2.04], [1.87, 4.05, 2.06], [3.76, 1.2, 3.46], [7.51, 1.21, 3.49], [3.76, 4.62, 5.27], [7.52, 4.63, 5.3], [1.88, 1.74, 6.73], [5.62, 1.75, 6.79], [5.63, 5.16, 8.53], [1.87, 5.16, 8.55], [7.51, 2.32, 10.0], [3.68, 2.27, 10.05], [1.87, 3.99, 10.78], [7.6, 5.61, 12.0], [3.69, 5.61, 12.05], [3.64, 2.11, 14.06], [7.49, 2.19, 14.13], [5.63, 5.01, 15.5], [1.88, 5.04, 15.56], [5.62, 1.62, 17.3], [1.88, 1.61, 17.36], [7.52, 4.5, 18.78], [3.76, 4.48, 18.84], [3.76, 1.06, 20.58], [7.51, 1.07, 20.58], [1.85, 3.91, 22.08], [5.66, 3.96, 22.09], [7.52, 10.34, 2.04], [3.75, 10.28, 2.06], [5.64, 7.44, 3.46], [9.39, 7.44, 3.49], [5.64, 10.86, 5.28], [9.39, 10.87, 5.29], [3.75, 7.97, 6.74], [7.53, 7.99, 6.79], [7.5, 11.42, 8.56], [3.8, 11.42, 8.59], [9.46, 8.54, 10.04], [5.63, 8.44, 10.01], [3.74, 10.18, 10.77], [9.46, 11.88, 12.01], [5.6, 11.58, 12.06], [5.66, 8.29, 14.12], [9.5, 8.41, 14.07], [7.5, 11.27, 15.48], [3.79, 11.28, 15.51], [7.54, 7.85, 17.29], [3.76, 7.84, 17.33], [9.39, 10.73, 18.79], [5.64, 10.71, 18.83], [5.64, 7.29, 20.58], [9.39, 7.3, 20.59], [3.73, 10.14, 22.07], [7.54, 10.19, 22.09], [5.64, 1.8, 2.3], [1.88, 1.76, 2.3], [3.77, 3.49, 3.29], [7.51, 3.5, 3.31], [1.87, 5.18, 4.07], [5.64, 5.19, 4.08], [1.88, 0.64, 4.74], [5.63, 0.65, 4.76], [3.76, 2.32, 5.56], [7.5, 2.32, 5.57], [1.88, 4.05, 6.47], [5.63, 4.05, 6.47], [3.74, 5.72, 7.28], [7.54, 5.73, 7.31], [7.51, 1.18, 7.97], [3.73, 1.18, 8.0], [1.88, 2.82, 8.73], [5.58, 2.87, 8.77], [7.46, 4.63, 9.72], [3.83, 4.58, 9.73], [7.47, 0.04, 10.52], [5.65, 6.12, 10.64], [5.6, 1.69, 10.95], [3.57, 3.21, 12.11], [7.6, 3.23, 12.11], [5.59, 1.51, 13.19], [5.66, 6.0, 13.43], [1.85, 6.1, 13.56], [3.74, 4.44, 14.32], [7.55, 4.51, 14.31], [5.56, 2.74, 15.32], [1.88, 2.74, 15.35], [7.51, 1.05, 16.12], [3.73, 1.05, 16.1], [7.53, 5.59, 16.76], [3.76, 5.58, 16.8], [5.63, 3.92, 17.61], [1.88, 3.91, 17.61], [7.51, 2.19, 18.49], [3.76, 2.18, 18.52], [5.64, 0.51, 19.31], [1.87, 0.5, 19.33], [1.87, 5.05, 20.02], [5.65, 5.05, 20.02], [7.51, 3.39, 20.74], [3.76, 3.35, 20.82], [1.95, 1.62, 21.76], [5.56, 1.65, 21.78], [7.52, 8.03, 2.3], [3.76, 8.0, 2.3], [5.65, 9.72, 3.29], [9.38, 9.73, 3.31], [3.76, 11.42, 4.06], [7.52, 11.42, 4.07], [3.76, 6.88, 4.74], [7.51, 6.89, 4.77], [5.65, 8.55, 5.56], [9.39, 8.56, 5.57], [3.76, 10.29, 6.48], [7.51, 10.29, 6.48], [5.64, 11.96, 7.28], [9.39, 11.96, 7.3], [9.42, 7.41, 8.0], [5.63, 7.4, 7.95], [3.77, 9.07, 8.7], [7.55, 9.11, 8.78], [9.28, 10.87, 9.78], [5.73, 10.77, 9.76], [9.6, 6.32, 10.68], [7.39, 12.45, 10.7], [3.75, 7.77, 10.95], [7.56, 7.86, 10.94], [5.6, 9.33, 12.11], [9.55, 9.47, 12.11], [7.58, 7.71, 13.18], [3.74, 7.7, 13.23], [7.41, 12.31, 13.37], [3.9, 12.38, 13.47], [5.65, 10.63, 14.31], [9.38, 10.73, 14.29], [7.57, 8.98, 15.3], [3.78, 8.99, 15.34], [9.43, 7.28, 16.08], [5.64, 7.26, 16.15], [9.38, 11.83, 16.77], [5.65, 11.82, 16.8], [7.51, 10.16, 17.6], [3.77, 10.15, 17.6], [9.4, 8.42, 18.5], [5.65, 8.41, 18.51], [7.53, 6.75, 19.3], [3.75, 6.74, 19.32], [3.75, 11.28, 20.02], [7.52, 11.28, 20.03], [9.39, 9.62, 20.75], [5.64, 9.58, 20.81], [3.83, 7.86, 21.75], [7.44, 7.88, 21.78], [1.86, 1.62, 11.96]], "top_of_the_easiest_route_A": [[7.51, 2.23, 22.85], [1.81, 0.6, 24.09], [5.7, 0.65, 24.14], [9.39, 8.46, 22.85], [3.69, 6.83, 24.09], [7.58, 6.89, 24.14], [5.77, 3.02, 0.04], [1.75, 3.0, 0.04], [3.74, 4.72, 1.1], [7.53, 4.78, 1.14], [3.75, 0.21, 1.38], [7.53, 0.15, 1.49], [1.9, 6.19, 22.57], [3.75, 0.09, 22.69], [7.52, 4.69, 23.04], [3.75, 4.53, 23.04], [7.65, 9.26, 0.04], [3.63, 9.23, 0.04], [5.62, 10.95, 1.1], [9.41, 11.02, 1.14], [5.63, 6.44, 1.38], [9.41, 6.39, 1.49], [3.78, 12.42, 22.57], [5.63, 6.33, 22.69], [9.4, 10.92, 23.04], [5.63, 10.76, 23.04], [5.65, 4.11, 2.03], [1.87, 4.04, 2.06], [3.79, 1.21, 3.46], [7.54, 1.21, 3.48], [3.8, 4.63, 5.25], [7.54, 4.64, 5.28], [1.95, 1.76, 6.76], [5.69, 1.76, 6.78], [5.65, 5.21, 8.52], [1.98, 5.16, 8.52], [7.7, 2.48, 9.84], [3.81, 2.29, 10.08], [1.89, 4.01, 10.8], [7.59, 5.72, 11.98], [3.72, 5.56, 12.07], [3.65, 2.15, 14.17], [7.45, 2.16, 13.98], [5.6, 5.02, 15.5], [1.84, 5.04, 15.56], [5.61, 1.61, 17.31], [1.83, 1.6, 17.36], [7.48, 4.49, 18.8], [3.73, 4.48, 18.83], [3.75, 1.05, 20.58], [7.5, 1.06, 20.58], [1.85, 3.91, 22.07], [5.66, 3.96, 22.09], [7.53, 10.34, 2.04], [3.75, 10.28, 2.06], [5.67, 7.44, 3.46], [9.42, 7.45, 3.5], [5.68, 10.88, 5.27], [9.44, 10.87, 5.28], [3.81, 7.99, 6.71], [7.55, 8.02, 6.78], [7.6, 11.45, 8.54], [3.82, 11.46, 8.51], [9.48, 8.58, 10.0], [5.66, 8.6, 9.99], [3.81, 10.34, 10.78], [9.35, 11.72, 12.21], [5.55, 11.87, 12.1], [5.53, 8.35, 14.04], [9.33, 8.39, 14.18], [7.43, 11.24, 15.57], [3.7, 11.22, 15.55], [7.45, 7.83, 17.32], [3.7, 7.83, 17.3], [9.36, 10.73, 18.8], [5.6, 10.7, 18.85], [5.62, 7.28, 20.58], [9.37, 7.3, 20.59], [3.72, 10.14, 22.08], [7.54, 10.19, 22.09], [5.65, 1.8, 2.29], [1.9, 1.77, 2.3], [3.78, 3.49, 3.28], [7.52, 3.5, 3.3], [1.91, 5.19, 4.05], [5.67, 5.2, 4.06], [1.92, 0.66, 4.75], [5.66, 0.66, 4.76], [3.82, 2.33, 5.56], [7.55, 2.33, 5.56], [1.93, 4.06, 6.45], [5.67, 4.06, 6.49], [3.81, 5.74, 7.24], [7.56, 5.76, 7.27], [7.59, 1.2, 7.96], [3.84, 1.22, 8.02], [1.98, 2.86, 8.72], [5.72, 2.86, 8.84], [7.47, 4.74, 9.71], [3.93, 4.56, 9.8], [7.79, 0.07, 10.38], [5.57, 6.29, 10.61], [1.94, 1.57, 10.98], [5.37, 1.46, 13.15], [3.64, 3.22, 12.16], [7.73, 3.42, 12.04], [7.47, -0.19, 13.5], [1.79, 1.47, 13.25], [5.6, 6.04, 13.42], [3.7, 4.47, 14.36], [7.46, 4.46, 14.32], [5.59, 2.73, 15.31], [1.8, 2.76, 15.39], [7.46, 1.06, 16.04], [3.7, 1.03, 16.15], [7.46, 5.58, 16.79], [3.73, 5.58, 16.8], [5.6, 3.92, 17.6], [1.85, 3.91, 17.64], [7.48, 2.18, 18.5], [3.73, 2.17, 18.51], [5.62, 0.51, 19.31], [1.84, 0.49, 19.34], [1.85, 5.05, 20.02], [5.62, 5.04, 20.03], [7.5, 3.38, 20.75], [3.76, 3.35, 20.82], [1.94, 1.62, 21.76], [5.55, 1.65, 21.78], [7.54, 8.03, 2.29], [3.78, 8.0, 2.29], [5.66, 9.73, 3.29], [9.4, 9.73, 3.3], [3.79, 11.43, 4.06], [7.56, 11.44, 4.06], [3.79, 6.88, 4.72], [7.54, 6.9, 4.76], [5.69, 8.57, 5.54], [9.44, 8.57, 5.57], [3.8, 10.31, 6.45], [7.56, 10.32, 6.47], [5.7, 11.98, 7.27], [9.48, 11.97, 7.29], [9.44, 7.46, 7.96], [5.67, 7.45, 7.99], [3.88, 9.14, 8.68], [7.56, 9.16, 8.76], [9.38, 10.91, 9.77], [5.78, 10.91, 9.74], [9.4, 6.34, 10.49], [7.63, 12.44, 10.67], [3.69, 7.71, 12.93], [7.53, 7.98, 10.94], [5.45, 9.47, 12.08], [9.44, 9.44, 12.14], [7.48, 7.76, 13.18], [7.43, 12.2, 13.51], [3.7, 12.32, 13.58], [5.57, 10.65, 14.35], [9.33, 10.69, 14.39], [7.42, 8.97, 15.35], [3.67, 8.93, 15.29], [9.35, 7.25, 16.15], [5.57, 7.27, 16.09], [9.34, 11.82, 16.79], [5.57, 11.8, 16.83], [7.47, 10.14, 17.64], [3.72, 10.12, 17.62], [9.34, 8.41, 18.51], [5.58, 8.4, 18.51], [7.5, 6.73, 19.32], [3.72, 6.74, 19.31], [3.72, 11.28, 20.03], [7.49, 11.28, 20.03], [9.38, 9.62, 20.75], [5.63, 9.57, 20.82], [3.82, 7.85, 21.76], [7.42, 7.88, 21.78], [1.17, 7.67, 11.69]]}, "run_times": ["search for forms and paths on the learned potential PET-MAD (179 atoms): 12,088 s on 16 vCPUs (AMD EPYC).", "r²SCAN relaxations of forms, paths and saddles in the DFT code, 23 runs (179 atoms): 33 to 214 s each on one H100.", "force constants on the learned potential PET-MAD, from which DFT's optimiser starts, 19 runs (179 atoms): 101 to 471 s each on 8 vCPUs (AMD EPYC 9755).", "search for forms and paths on the learned potential PET-MAD, 12 runs (95 to 179 atoms): 1 to 2,351 s each on 8 vCPUs (AMD EPYC 9755).", "r²SCAN single point, with a search for lower electronic states, in the DFT code, 2 runs (179 atoms): 40 to 44 s each on one H200.", "r²SCAN single point, with a search for lower electronic states, in the DFT code, 18 runs (95 to 324 atoms): 22 to 108 s each on one H100.", "PBEsol stresses of the perfect crystal, for its lattice, in the DFT code (3 atoms): 6 s on 16 vCPUs (AMD EPYC).", "PBEsol single point, with a search for lower electronic states, in the DFT code (179 atoms): 21 s on one H200.", "PBEsol single point, with a search for lower electronic states, in the DFT code, 6 runs (95 to 180 atoms): 17 to 36 s each on one H100.", "RPBE stresses of the perfect crystal, for its lattice, in the DFT code (3 atoms): 6 s on 16 vCPUs (AMD EPYC).", "RPBE single point, with a search for lower electronic states, in the DFT code, 2 runs (179 to 180 atoms): 22 to 26 s each on one H200.", "RPBE single point, with a search for lower electronic states, in the DFT code, 5 runs (95 to 179 atoms): 22 to 29 s each on one H100.", "r²SCAN relaxations of forms, paths and saddles in the DFT code, 5 runs (95 atoms): 539 to 1,061 s each on 8 vCPUs (AMD EPYC 9755).", "r²SCAN single point, with a search for lower electronic states, in the DFT code (96 atoms): 340 s on 8 vCPUs (AMD EPYC).", "PBEsol single point, with a search for lower electronic states, in the DFT code (96 atoms): 149 s on 8 vCPUs (AMD EPYC).", "RPBE single point, with a search for lower electronic states, in the DFT code (96 atoms): 137 s on 8 vCPUs (AMD EPYC).", "r²SCAN relaxation (95 atoms): 267 s on 8 vCPUs (AMD EPYC 9755).", "r²SCAN relaxation (323 atoms): 28 s on one H100."]}